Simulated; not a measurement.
{"formula": "NaCl·2H2O", "space_group": "P2_1/c", "property": "Seebeck coefficient against doping and temperature", "of": {"carriers": "holes"}, "method": {"name": "Boltzmann equation at a constant relaxation time, on HSE06's bands with spin–orbit coupling, as our own script fitted them to its levels and r²SCAN's", "program": "The DFT code and BoltzTraP2 26.3.1", "known_error": "In our only tests with gaps over 1 eV in r²SCAN, on three oxides and TiCoSb, whose gaps reach 2.2 eV, it fell short of all 14 measured coefficients, typically by a third. Our checks add no k-points between the lines that a note describes, so a value can occasionally be off by several times what they show, above all where many bands cross near an edge, as in a supercell."}, "notes": ["Each mass is that of one parabolic band with as many holes and the same conductivity or Seebeck coefficient.", "The values without an axis are for grains of all orientations side by side. In so low a symmetry the axes are the conductivity's principal ones, which are found anew at each doping and temperature.", "While one sign of carrier conducts, the coefficient depends on how the relaxation time changes with energy, and not on its length. The second set of values has scattering in proportion to the density of states, which in doped crystals missed measurements by more, nearly always falling short, and sometimes had the wrong sign.", "Doping only moves the Fermi level in the static crystal's bands, which is crude at 10²¹ per cm³. Phonon drag and polarons are left out, and whether the crystal can be so doped or so heated isn't calculated.", "The remaining notes are on the crystal's structure and ground state.", "The gap in r²SCAN+rVV10 is typically 20 to 30% too narrow, by our tests."], "caution": "Some of these results are doubtful; see the notes after them.", "structure": {"cell": {"a": 6.281, "b": 10.021, "c": 6.423, "beta": 115.24}, "sites": [["Na", "4e", 0.0183, 0.1692, 0.4535], ["O", "4e", 0.2156, 0.6785, 0.8296], ["O", "4e", 0.2319, 0.0101, 0.7345], ["H", "4e", 0.2248, 0.5874, 0.7798], ["H", "4e", 0.2527, 0.0418, 0.8856], ["H", "4e", 0.3744, 0.6955, 0.9451], ["H", "4e", 0.386, 0.5212, 0.2536], ["Cl", "4e", 0.2904, 0.122, 0.2159]], "relaxed_in": "r²SCAN+rVV10", "starting_structure": "a measured one from the Crystallography Open Database"}, "values": {"net_doping_per_cm3": [1e+18, 1e+19, 1e+20, 1e+21], "seebeck_coefficient_microvolt_per_K": {"300 K": [793, 595, 396, 197], "600 K": [849, 651, 452, 254], "900 K": [890, 692, 493, 296]}, "seebeck_coefficient_with_scattering_by_density_of_states_microvolt_per_K": {"300 K": [780, 582, 384, 190], "600 K": [850, 652, 453, 256], "900 K": [893, 695, 496, 299]}, "seebeck_coefficient_by_axis_microvolt_per_K": {"best conducting": {"300 K": [795, 596, 398, 198], "600 K": [845, 647, 448, 250], "900 K": [886, 687, 489, 291]}, "second": {"300 K": [783, 584, 386, 186], "600 K": [847, 648, 450, 253], "900 K": [889, 691, 492, 295]}, "third": {"300 K": [802, 603, 405, 206], "600 K": [861, 663, 464, 266], "900 K": [901, 702, 504, 306]}}, "conductivity_over_relaxation_time_1e18_per_ohm_m_s": {"300 K": [0.0011, 0.011, 0.11, 1.0], "600 K": [0.00068, 0.0068, 0.068, 0.64], "900 K": [0.00052, 0.0051, 0.051, 0.5]}, "conductivity_over_relaxation_time_by_axis_1e18_per_ohm_m_s": {"best conducting": {"300 K": [0.0019, 0.019, 0.18, 1.7], "600 K": [0.0011, 0.011, 0.11, 1.0], "900 K": [0.00081, 0.0081, 0.08, 0.77]}, "second": {"300 K": [0.00089, 0.0089, 0.088, 0.78], "600 K": [0.0005, 0.005, 0.05, 0.47], "900 K": [0.00038, 0.0038, 0.038, 0.36]}, "third": {"300 K": [0.00069, 0.0069, 0.069, 0.63], "600 K": [0.00045, 0.0045, 0.045, 0.43], "900 K": [0.00036, 0.0036, 0.036, 0.35]}}, "fermi_level_below_the_valence_band_top_eV": {"300 K": [-0.2, -0.14, -0.08, -0.01], "600 K": [-0.44, -0.32, -0.2, -0.07], "900 K": [-0.69, -0.51, -0.33, -0.15]}, "conductivity_mass_in_electron_masses": {"300 K": [25, 25, 25, 27], "600 K": [41, 41, 42, 44], "900 K": [55, 55, 55, 57]}, "seebeck_mass_in_electron_masses": {"300 K": [10, 10, 10, 9.3], "600 K": [7.9, 7.8, 7.8, 7.6], "900 K": [7.2, 7.2, 7.2, 7.1]}, "highest_power_factor_over_relaxation_time_1e10_W_per_m_K2_s": {"300 K": 4.0, "600 K": 4.1, "900 K": 4.3}, "doping_at_that_power_factor_per_cm3": {"300 K": 1e+21, "600 K": 1e+21, "900 K": 1e+21}, "seebeck_coefficient_at_that_power_factor_microvolt_per_K": {"300 K": 197, "600 K": 254, "900 K": 296}, "gap_of_these_bands_eV": 6.62}, "ground_state": {"method": "r²SCAN+rVV10", "program": "dft", "energy_above_hull_meV_per_atom": 6, "magnetic_order": "none"}, "notes_on_the_results": {"notes": ["The holes are so heavy that they may hop rather than move in bands, which the calculation assumes.", "The bands are r²SCAN's, corrected by a fit to HSE06's own levels at 37 k-points. Near the edges the fit misses a point that is left out of it by about 2 meV, on average.", "The bands have a gap of 6.62 eV, against a gap of 5.78 eV in r²SCAN with spin–orbit coupling.", "Within 0.3 eV of their top, the valence bands have maxima at the zone-boundary point k = (0.5, 0, −0.5) (one valley, shared by 2 bands), at the zone-boundary point k = (0.5, 0, −0.5) (one valley, shared by 2 bands, 0.12 eV lower), at the zone-boundary point k = (0.5, 0.5, −0.5) (one valley, 0.19 eV lower), at the zone-boundary point k = (0.5, 0.5, −0.5) (one valley, 0.22 eV lower) and further off at other points. Here k is in the reciprocal axes of the conventional cell. Valleys with a barrier of under 15 meV between them count as one. Where two bands cross, the interpolation can make the crossing look like a valley.", "The sums count the calculated bands' states within 1.2 eV of the band edges, with BoltzTraP2's limit on the Fermi function's argument (fd._FD_XMAX) set to 60. For the second set, our script finds the mean squared velocity at each energy in bins of 0.005 meV, on up to eight randomly shifted k-meshes.", "BoltzTraP2 interpolated the bands from 340 k-points that symmetry leaves distinct, and misses further points near the edges by about 2 meV. The crystal's lattice planes lie up to 10.0 Å apart, so each k-point near a band edge was put on a line of 12 across the zone, at right angles to those planes. As a check, the sums were repeated with lines of half as many, and with a Fourier series that is smoother from one line to the next, each time with other random shifts. That changes the given tables of Seebeck coefficients and conductivities by 5% or less, with a coefficient's size taken as at least 86 μV/K and at most 500.", "The highest power factor is sought among the dopings of 10¹⁷ to 10²¹ per cm³ that give the coefficient the carriers' own sign, and leave the Fermi level within 0.5 eV of the gap. At 300, 600 and 900 K it is still rising at one of those limits."]}, "run_times": {"this_property": ["r²SCAN single point (32 atoms, 32 k-points): 15 s on 4 vCPUs (AMD EPYC).", "r²SCAN single point (32 atoms, 108 k-points): 8 s on 16 vCPUs (AMD EPYC).", "r²SCAN single point with band energies, 3 runs (32 atoms, 32 k-points): from 6 s (bands at 10 k-points) to 17 s (bands at 87 k-points) on 16 vCPUs (AMD EPYC), summing to 31 s.", "r²SCAN+SOC single point with band energies, 5 runs (32 atoms, 32 k-points): from 12 s (bands at 4 k-points) to 42 s (bands at 87 k-points) on 16 vCPUs, summing to 1.8 min.", "Gaussian-process model of a hybrid's correction to the bands, 3 runs: 1 to 2 s each on 4 vCPUs (Intel Xeon), summing to 5 s.", "HSE06+SOC single point with band energies, 2 runs (32 atoms, 12 k-points, light settings): 96 s (bands at 12 k-points) and 2.3 min (bands at 18 k-points) on 16 vCPUs (AMD EPYC).", "r²SCAN+SOC single point with band energies, 2 runs (32 atoms, 32 k-points, bands at 111 k-points): 54 to 56 s each on 16 vCPUs (Intel Xeon).", "BoltzTraP2, band interpolation and Boltzmann transport, 3 runs (32 atoms, 20 bands): from 39 s (340 irreducible k-points) to 46 s (239 irreducible k-points) on 4 vCPUs (AMD EPYC), summing to 2.1 min.", "BoltzTraP2, band interpolation and search for valleys (32 atoms, 20 bands, 124 irreducible k-points): 4 s on 4 vCPUs (AMD EPYC).", "Together these used 2.3 vCPU-hours."]}}